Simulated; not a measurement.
{"formula": "Ca2Cu15Zn2", "space_group": "R-3m", "property": "electric field gradients and quadrupole couplings", "method": {"name": "r²SCAN", "program": "dft", "known_error": "In our tests on 74 crystals, 83 quadrupole couplings of various elements lay typically 10% from the measured ones, and within 25% four times in five, though small ones can be far off."}, "notes": ["The gradients are for atoms at rest. Vzz is the tensor's principal value of largest size. A coupling is the size of eQVzz/h, for the isotope's tabulated quadrupole moment Q (Stone, IAEA, INDC(NDS)-0833, 2021). A site's number counts its element's sites in the structure's order."], "caution": "Some of these results are doubtful; see the notes after them.", "structure": {"cell": {"a": 8.527, "c": 12.447}, "sites": [["Ca", "6c", 0, 0, 0.3473], ["Cu", "9d", 0.5, 0, 0.5], ["Cu", "18f", 0.2964, 0, 0], ["Cu", "18h", 0.1649, 0.8351, 0.1776], ["Zn", "6c", 0, 0, 0.1001]], "relaxed_in": "r²SCAN", "starting_structure": "a calculated one from the Alexandria database"}, "values": {"sites": {"Ca": {"Vzz_1e21_V_per_m2": 1.12, "asymmetry": 0.0, "isotope": "43Ca", "quadrupole_coupling_size_MHz": 1.11, "highest_NQR_line_MHz": 0.238}, "Cu1": {"Vzz_1e21_V_per_m2": -3.2, "asymmetry": 0.97, "isotope": "63Cu", "quadrupole_coupling_size_MHz": 17.0, "highest_NQR_line_MHz": 9.77}, "Cu2": {"Vzz_1e21_V_per_m2": -3.87, "asymmetry": 0.1, "Vzz_axis": "at 24° to its shortest bond (to Cu)", "isotope": "63Cu", "quadrupole_coupling_size_MHz": 20.6, "highest_NQR_line_MHz": 10.3}, "Cu3": {"Vzz_1e21_V_per_m2": -4.84, "asymmetry": 0.57, "Vzz_axis": "at right angles to c", "isotope": "63Cu", "quadrupole_coupling_size_MHz": 25.7, "highest_NQR_line_MHz": 13.5}, "Zn": {"Vzz_1e21_V_per_m2": 2.65, "asymmetry": 0.0, "isotope": "67Zn", "quadrupole_coupling_size_MHz": 7.81, "highest_NQR_line_MHz": 2.34}}}, "ground_state": {"method": "r²SCAN", "program": "dft", "energy_above_hull_meV_per_atom": 17, "magnetic_order": "none"}, "notes_on_the_results": {"notes": ["By Löwdin's projections, Cu1's d orbitals hold 9.79 electrons, and dxy + dx²−y² − (dxz + dyz)/2 − dz² is +0.01, with z along the axis of Vzz; Cu2's d orbitals hold 9.80 electrons, and dxy + dx²−y² − (dxz + dyz)/2 − dz² is +0.01, with z along the axis of Vzz; Cu3's d orbitals hold 9.79 electrons, and dxy + dx²−y² − (dxz + dyz)/2 − dz² is +0.02, with z along the axis of Vzz. These counts move charge from anions to cations, so they compare only between sites with like neighbours, and to about 0.03 electron. A positive imbalance makes Vzz more positive, but uneven p orbitals, which aren't counted, often outweigh it.", "At Ca and Zn, a coarser mesh of k-points may change the gradient by up to a quarter, or by 0.04 × 10²¹ V/m² where it is small.", "Where the asymmetry is near 1, Vzz's sign and axis say little."]}, "run_times": {"this_property": ["r²SCAN single point with electric field gradients, 2 runs (19 atoms): 35 s (400 k-points) and 45 s (864 k-points) on 16 vCPUs (Intel Xeon).", "r²SCAN single point (19 atoms, 400 k-points): 53 s on 16 vCPUs (Intel Xeon).", "Together these used 35 vCPU-minutes."]}}